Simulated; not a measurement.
{"formula": "La3Ti2O7", "space_group": "I4/mmm", "property": "relaxed structure and formation energy", "method": {"name": "r²SCAN", "program": "dft", "known_error": "On oxides and halides in our tests, it missed measured formation enthalpies by 0.07 eV per atom and volumes by 1% on average. Its competing phases and elements may have used any of our builds. Put on one zero, their energies agreed within 0.13 meV per atom in nine of ten, but about one magnetic run in fifty ended in another state."}, "notes": ["A learned potential took the relaxation's first steps, and DFT finished it. No distortion of lower symmetry was looked for, except any that an order of spins or orbitals brings, so the crystal may be unstable against one.", "The hull is built from a list of measured and predicted phases of these elements, in the same method. Most of those were relaxed by a learned potential and then loosely by DFT, which in a few left the potential's cell as it was.", "In our tests the cohesive energies of 22 transition metals missed by 0.4 eV per atom on average, and a compound carries its elements' errors in proportion.", "The states at the Fermi level are averaged over about 0.1 eV.", "A label such as La1 counts that element's sites, in the structure's order.", "The formation energy is relative to double hcp La, ω-Ti (lower in r²SCAN than its usual form) and O₂ molecules.", "Our list of phases has no other structure of this formula, so none was compared.", "Without a U, r²SCAN can turn an insulating oxide or halide with moments into a metal.", "r²SCAN can give a metal moments that are too large, or that the real one lacks, and can choose the wrong order."], "structure": {"cell": {"a": 3.924, "c": 20.527}, "sites": [["La", "2a", 0, 0, 0], ["La", "4e", 0, 0, 0.1846], ["Ti", "4e", 0, 0, 0.4032], ["O", "2b", 0, 0, 0.5], ["O", "4e", 0, 0, 0.2984], ["O", "8g", 0, 0.5, 0.0973]], "relaxed_in": "r²SCAN", "before_relaxation": {"source": "a calculated one from the Alexandria database", "space_group": "I4/mmm", "cell": {"a": 3.959, "c": 20.45}, "sites": [["La", "2a", 0, 0, 0], ["La", "4e", 0, 0, 0.1836], ["Ti", "4e", 0, 0, 0.4037], ["O", "2b", 0, 0, 0.5], ["O", "4e", 0, 0, 0.2976], ["O", "8g", 0, 0.5, 0.0978]]}}, "values": {"formation_energy_eV_per_atom": -3.403, "energy_above_hull_meV_per_atom": 73, "cohesive_energy_eV_per_atom": 6.82, "band_gap_eV": 0.0, "states_at_fermi_level_per_eV_per_atom": 0.32, "unenhanced_sommerfeld_coefficient_mJ_per_K2_per_mol_of_atoms": 0.76, "density_g_per_cm3": 6.56, "volume_Å3_per_atom": 13.17, "magnetic_order": "antiferromagnetic", "kind_of_order_is_decided_in_this_method": true, "net_moment_μB_per_formula_unit": 0.0, "dimensions_of_bonding": 3, "is_polar": false, "nearest_neighbours_Å": {"Ti–O": 1.96, "La–O": 2.34}, "neighbours": {"La1": "12 O (4 at 2.77 and 8 at 2.80 Å) [LaO₁₂ cuboctahedron]", "La2": "9 O (1 at 2.34, 4 at 2.66 and 4 at 2.80 Å)", "Ti": "6 O (4 at 1.96, 1 at 1.99 and 1 at 2.15 Å) [TiO₆ octahedron]", "O1": "2 Ti at 1.99 Å (180° apart) and 4 La at 2.77 Å", "O2": "1 Ti at 2.15 Å and 5 La (1 at 2.34 and 4 at 2.80 Å)", "O3": "2 Ti at 1.96 Å (179° apart) and 4 La (2 at 2.66 and 2 at 2.80 Å)"}, "shortest_distances_of_other_pairs_Å": {"La–Ti": 3.31, "La–La": 3.79, "Ti–Ti": 3.92}, "lowest_mixture_of_other_formulas": [{"formula": "LaTiO3", "space_group": "Pnma", "share_of_atoms": 0.625, "formation_energy_eV_per_atom": -3.521, "structure_is_from": "the Materials Project"}, {"formula": "La2O3", "space_group": "P-3m1", "share_of_atoms": 0.312, "formation_energy_eV_per_atom": -3.683, "structure_is_from": "the Materials Project"}, {"formula": "Ti2O", "space_group": "Pnnm", "share_of_atoms": 0.062, "formation_energy_eV_per_atom": -1.986, "structure_is_by_analogy": true}], "energy_above_that_mixture_meV_per_atom": 73}, "notes_on_the_results": {"notes": ["Through its 12 O, La1 shares faces with 6 La and 8 Ti, and corners with 12 La. Through its 9 O, La2 shares faces with 5 La and 4 Ti, edges with 4 La, and corners with 8 La and 1 Ti. Through its 6 O, Ti shares faces with 8 La, and corners with 1 La and 5 Ti (Ti–O–Ti 179 to 180°)."]}, "run_times": {"relaxation_and_ground_state": ["The learned potential PET-MAD, first guess at the structure, which DFT may not use (12 atoms): 14 s on 4 vCPUs (AMD EPYC).", "r²SCAN single point, 9 runs: from 5 s (12 atoms, 64 k-points, spin-polarised) to 68 s (24 atoms, 100 k-points, spin-polarised, light settings) on 4 vCPUs, summing to 3.5 min.", "r²SCAN single point, 5 runs (spin-polarised): from 9 s (24 atoms, 100 k-points, light settings) to 18 s (12 atoms, 675 k-points) on 16 vCPUs (AMD EPYC), summing to 66 s.", "r²SCAN relaxation, 2 runs (12 atoms, 256 k-points, spin-polarised, 5 steps): 29 to 52 s each on 4 vCPUs (Intel Xeon 6975P-C).", "r²SCAN relaxation, 3 runs (12 atoms): from 7 s (256 k-points, 5 steps) to 21 s (675 k-points, spin-polarised, 4 steps) on 16 vCPUs (AMD EPYC), summing to 44 s.", "r²SCAN single point with band energies (12 atoms, 675 k-points, bands at 157 k-points, spin-polarised): 31 s on 16 vCPUs (AMD EPYC).", "Together these used 58 vCPU-minutes."]}}